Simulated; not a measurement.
{"formula": "VAsO2", "space_group": "C2/m", "property": "magnetocrystalline anisotropy and orbital moments", "method": {"name": "r²SCAN with spin–orbit coupling, by second variation with a local stand-in for r²SCAN's exchange–correlation kernel in the spins' response", "program": "dft", "known_error": "On 20 ferromagnetic metals in our tests, given their measured structures and orders, it had the measured easy direction for 15 and the anisotropy constant within a factor of two for 10, but another order can reverse its sign."}, "notes": ["The finest k-mesh has 1,800 points, with 114 empty bands and a smearing of 0.1 eV.", "The remaining notes are on the crystal's structure and ground state.", "r²SCAN+U can choose the wrong magnetic order, or give one to a crystal that really has none.", "With a U, an order of the d orbitals can distort a crystal far more than it really does."], "caution": "The crystal's structure or ground state is in some doubt; see the notes after the results.", "values": {"anisotropy_constant_MJ_per_m3": null}, "structure": {"cell": {"a": 5.253, "b": 2.967, "c": 6.52, "beta": 104.53}, "sites": [["V", "2a", 0, 0, 0], ["As", "2d", 0, 0.5, 0.5], ["O", "4i", 0.3916, 0, 0.166]], "relaxed_in": "r²SCAN+U (U = 1 eV on V)", "starting_structure": "a calculated one from the Alexandria database"}, "ground_state": {"method": "r²SCAN+U", "program": "dft", "energy_above_hull_meV_per_atom": 218, "magnetic_order": "antiferromagnetic"}, "notes_on_the_results": {"notes": ["None of the figures below is given as a value, since it is an oxide or a halide that comes out as a metal, which is often false and then spoils the anisotropy.", "Spin–orbit coupling is added to the collinear state by second variation. In r²SCAN the spin moments within atomic spheres are V ±1.51 μB. This calculation leaves out the U, so its moments and gap differ from the ground state's.", "The easiest direction comes out as b. Spins along [−0.15 0 1] cost 0.097 meV per magnetic atom more, and along [1 0 0.29], the hardest, 0.188. The barrier between the first two is K = 0.316 MJ/m³, to within about 0.015 from the k-points and their smearing.", "Orbital moments within atomic spheres, in second variation, with the spins along b and then along [−0.15 0 1], and positive where parallel to the atom's spin: V −0.052 and −0.035 μB.", "In the calculated order, spins are parallel out to 2.97 Å, and opposed in all of the V–V pairs at 3.02 Å. The real crystal's pattern can be another.", "The remaining notes are on the crystal's structure and ground state.", "The crystal's relaxation began in space group R-3m with 4 atoms in the primitive cell, and didn't keep that symmetry.", "The crystal comes out as a metal with its U, which suits insulators: a U favours moments, and an order of charges or orbitals that would open a gap can be missed."]}, "run_times": {"this_property": ["r²SCAN single point with force-theorem magnetic anisotropy, 2 runs (16 atoms, 225 k-points, spin-polarised): 50 s and 3.5 min (1,800-point k-mesh for the non-self-consistent bands) on 16 vCPUs (AMD EPYC).", "pymatgen, Ewald sums of magnetic dipoles: 1 s on 4 vCPUs (Intel Xeon).", "Together these used 70 vCPU-minutes."]}}